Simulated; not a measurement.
{"formula": "LiGaTe2", "space_group": "I-42d", "property": "orbital make-up of the electronic states", "method": {"name": "r²SCAN+rVV10, with Löwdin's projections of the states", "program": "our DFT code", "known_error": "In our tests on 61 crystals, our DFT code and VASP agreed within 0.05 eV on a centre and 1 point on a share nine times in ten, but another choice of orbitals often changes a share by 10 to 60% of itself, and typically moves a centre by 0.1 eV, or by 0.3 for an early metal's d and 0.7 for a metal's p."}, "notes": ["Our DFT code projects the states on free atoms' orbitals, made orthogonal by Löwdin's method, and our own script averages over energy, so counts and shares are approximate.", "A shell's centre is the mean energy of the middle 80% of its filled states, over all its element's atoms, and its marks are the means around their 10% and 90% points. Its count includes its share of the bonds, so a formally empty shell has one too.", "Energies are from the valence-band top, and states are counted down to −17 eV. A shell may have gaps between its marks, so its centre is a mean and needn't be a level. Weight in a distant band can pull a mark far out, and the centre too.", "The shares of the highest filled and the lowest empty state are means over any states that are degenerate with them. Those within 0.3 eV can differ, since a flatter band nearby can outweigh that state.", "The rest of the states lies in shells that aren't named, such as most elements' outer s, or in no orbital, as between the atoms. Most metals' empty p shells aren't projected on, so their neighbours' counts and shares take in part of that weight.", "These states are calculated without spin–orbit coupling, which would split Te 5p.", "The remaining notes are on the crystal's structure and ground state.", "The gap in r²SCAN+rVV10 is typically 20 to 30% too narrow, by our tests.", "With spin–orbit coupling a gap in r²SCAN+rVV10 is usually too narrow, so it needn't be nearer the real one than the gap without."], "structure": {"cell": {"a": 6.335, "c": 11.754}, "sites": [["Li", "4a", 0, 0, 0], ["Ga", "4b", 0, 0, 0.5], ["Te", "8d", 0.2654, 0.25, 0.125]], "relaxed_in": "r²SCAN+rVV10", "starting_structure": "a calculated one from the Materials Project"}, "values": {"filled_shells": {"Ga 4s": {"electrons_per_atom": 1.1, "centre_eV": -6.76, "lower_mark_eV": -11.4, "upper_mark_eV": -4.5}, "Ga 4p": {"electrons_per_atom": 1.9, "centre_eV": null, "lower_mark_eV": null, "upper_mark_eV": -1.5}, "Te 5s": {"electrons_per_atom": 1.7, "centre_eV": -10.61, "lower_mark_eV": -11.5, "upper_mark_eV": -7.5}, "Te 5p": {"electrons_per_atom": 4.5, "centre_eV": -1.85, "lower_mark_eV": -4.4, "upper_mark_eV": -0.6}}, "shares_within_0.3_eV_of_the_valence_band_top_percent": {"Te 5p": 95, "Ga 4p": 2, "the rest": 2}, "shares_within_0.3_eV_of_the_conduction_band_bottom_percent": {"Te 5p": 45, "Ga 4s": 34, "Ga 4p": 7, "Te 5s": 5, "the rest": 9}, "shares_of_the_highest_filled_state_percent": {"Te 5p": 97, "Ga 4p": 1, "the rest": 2}, "shares_of_the_lowest_empty_state_percent": {"Te 5p": 49, "Ga 4s": 35, "Ga 4p": 4, "the rest": 12}}, "ground_state": {"method": "r²SCAN+rVV10", "program": "our DFT code", "energy_above_hull_meV_per_atom": 0, "magnetic_order": "none"}, "notes_on_the_results": {"notes": ["Part of Ga 4p lies far down, among the s bands, which pull its lower mark down to −10.6 eV, and can pull its centre too, which comes out at −4.34 eV, so neither is given as a value."]}, "run_times": {"this_property": ["Our DFT code, r²SCAN+rVV10 single point with density of states (8 atoms, 5×5×5 k-mesh, 10×10×10 k-mesh for the density of states): 25 s on 16 vCPUs (AMD EPYC)."]}}